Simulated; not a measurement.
{"formula": "Li6Ho(BO3)3", "space_group": "P2_1/c", "property": "refractive index and optical absorption", "method": {"name": "r²SCAN by independent particles, moved to HSE06's gap, without excitons, local fields, phonons or spin–orbit coupling", "program": "our DFT code", "known_error": "We have no test with 4f electrons held in the core, and in our tests on 54 other crystals with direct gaps over 1.2 eV, it missed the refractive index measured below the gap by 3% on average."}, "notes": ["The 4f electrons of Ho are held in the core, so every transition from or to them is missing, and the real crystal can absorb light below these onsets.", "The onsets share the error of HSE06's gap. In our tests on 19 crystals other than halides to which it gave over 6 eV, HSE06 missed the measured gap, mostly an edge of absorption, by 0.65 eV on average, and was usually too narrow.", "The remaining notes are on the crystal's structure and ground state.", "Ho is calculated as trivalent, with its 4f electrons held in the core, so their moment and levels are left out. Its PAW file is pslibrary's, regenerated with an added f projector that was set by agreement with VASP.", "The gap in r²SCAN is usually too narrow, but the 4f levels that are left out, above all Pr's and Tb's, can really lie inside a wide gap, and make the real one narrower still."], "values": {"refractive_index_at_long_wavelengths": 1.62, "electronic_permittivity": 2.61, "refractive_index_at_589_nm": 1.63, "refractive_index_at_589_nm_by_polarisation": {"at 24° from c": 1.59, "along b": 1.65, "at 39° from a": 1.65}, "birefringence_at_long_wavelengths": 0.055, "birefringence_at_589_nm": 0.056, "abbe_number": 68, "onset_of_direct_absorption_at_1_per_μm_eV": 7.33, "onset_above_band_gap_eV": 0.74, "onset_of_direct_absorption_at_10_per_μm_eV": 8.18, "direct_absorption_at_589_nm_per_μm": 0, "efficiency_of_an_ideal_solar_cell_0.5_μm_thick_by_direct_absorption_percent": 0.0}, "structure": {"cell": {"a": 7.144, "b": 16.285, "c": 6.611, "beta": 105.28}, "sites": [["Li", "4e", 0.0459, 0.03, 0.1705], ["Li", "4e", 0.0609, 0.7049, 0.0457], ["Li", "4e", 0.1936, 0.5347, 0.0557], ["Li", "4e", 0.2154, 0.2058, 0.8657], ["Li", "4e", 0.3643, 0.0531, 0.9166], ["Li", "4e", 0.4291, 0.0037, 0.3236], ["Ho", "4e", 0.4194, 0.6903, 0.8475], ["B", "4e", 0.0599, 0.6155, 0.6892], ["B", "4e", 0.2147, 0.1213, 0.5001], ["B", "4e", 0.4145, 0.6354, 0.3381], ["O", "4e", 0.0363, 0.0884, 0.4141], ["O", "4e", 0.0782, 0.6987, 0.7292], ["O", "4e", 0.1076, 0.0788, 0.9241], ["O", "4e", 0.2237, 0.5685, 0.7711], ["O", "4e", 0.2409, 0.2032, 0.5581], ["O", "4e", 0.3526, 0.6854, 0.1648], ["O", "4e", 0.3818, 0.0744, 0.5401], ["O", "4e", 0.4104, 0.5525, 0.3238], ["O", "4e", 0.491, 0.674, 0.5289]], "relaxed_in": "r²SCAN", "starting_structure": "a measured one from the Crystallography Open Database"}, "ground_state": {"method": "r²SCAN", "program": "our DFT code", "energy_above_hull_meV_per_atom": 2, "magnetic_order_without_4f_moments": "none"}, "notes_on_the_results": {"notes": ["Every transition is moved up by 1.17 eV, which makes the least direct gap 6.59 eV, as in HSE06. That is also its band gap.", "The transition across r²SCAN's least direct gap, at Γ, is forbidden or nearly so: its Kane energy 2|p|²/m is under 0.01 eV. The first transition at that point whose mean Kane energy is 1 eV or more lies 0.85 eV higher.", "Direct absorption that is under 1 per μm, but can still matter in a thick piece, begins at the least direct gap of 6.59 eV.", "Some polarisation reaches 1 per μm at 7.28 eV, and at 7.74 eV all of them do, a spread of 0.46 eV. The first polarisation lies along b and the last at 17° from c, 90° apart.", "Up to 14 eV, the mean ε₂, smoothed by 0.1 eV, has a peak of 4.6 at 10.8 eV."]}, "run_times": {"this_property": ["Our DFT code, HSE06 single point with band energies (76 atoms, 10 k-points, bands at 6 k-points): 8.2 min on 32 vCPUs (AMD EPYC).", "Our DFT code, r²SCAN single point with independent-particle optics (76 atoms, 24 k-points, 12-point k-mesh for the optics, 385 bands, k·p interpolation between the k-points): 86 s on 16 vCPUs (AMD EPYC).", "Our DFT code, r²SCAN single point with independent-particle optics (76 atoms, 24 k-points, 1 k-point for the optics, 142 empty bands): 47 s on 16 vCPUs (AMD EPYC).", "Together these used 4.9 vCPU-hours."]}}